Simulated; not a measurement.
{"series": "Be in place of Ga at the dislocations of GaN", "what_changes": "the dislocation", "about": "These values are gathered from the members' own records, and the series may have further members that aren't given here. A pair of members is compared in the methods that have both. The methods disagree on it if two put it in opposite orders, each by more than any stated margin, and it's otherwise too close to tell if one is within that margin. Signs are counted likewise. A percentage is null where the mean size is within the margin. Agreement between methods doesn't show that they're right.", "quantities": [{"quantity": "the binding energy at the best place found, with the Fermi level at mid-gap unless a note says otherwise, in eV (positive for attraction)", "methods_and_checks": ["Plane-wave PAW DFT, on periodic arrays of dislocations 1 to 4 nm apart. r²SCAN relaxed the structures, and the other methods are single points. This kind of calculation missed its small check against measurements. In Si, r²SCAN binds neutral O 44% and neutral B 90% more strongly than measured, and neutral Au 53% more weakly, though measurements average over sites. A weaker check of sites, mostly against images of nitride alloys, passed with 9 of 10: in eight cases in GaN, AlN and diamond (four from one experiment) r²SCAN puts the solute on the observed side of the core, as its size alone would, and in GaN it picks the dislocation that gathers more Al, but not the one that gathers more Mg. Binding energies in other hosts, and the charge levels, are unchecked."], "members": [{"member": "perfect basal screw dislocation (shuffle set)", "note": "Its charge is −1 at the core and −1 in the perfect crystal.", "r²SCAN": 0.71, "HSE06": 0.78, "dielectric-dependent r²SCAN hybrid": 0.86}, {"member": "threading edge (a-type) dislocation (5/7 ring)", "note": "Its charge is +1 at the core and −1 in the perfect crystal. Its Fermi level is 51% of the way up the gap.", "r²SCAN": 1.67, "HSE06": 2.07, "dielectric-dependent r²SCAN hybrid": 1.97}, {"member": "threading edge (a-type) dislocation (8 ring)", "note": "Its charge is −1 at the core and −1 in the perfect crystal.", "r²SCAN": 1.75, "HSE06": 1.87, "dielectric-dependent r²SCAN hybrid": 1.91}, {"member": "threading screw (c-type) dislocation", "note": "Its charge is +1 at the core and −1 in the perfect crystal. Its record lists doubts.", "r²SCAN": 1.54, "HSE06": 1.98, "dielectric-dependent r²SCAN hybrid": 1.91}, {"member": "threading mixed (a+c) dislocation", "note": "Its charge is −1 at the core and −1 in the perfect crystal. Its record lists doubts.", "r²SCAN": 1.58, "HSE06": 1.67, "dielectric-dependent r²SCAN hybrid": 1.73}], "agreement": {"margin": 0.03, "all methods": {"on_each_member's_sign": {"agree": 5, "disagree": 0}, "on_each_pair's_order": {"agree": 7, "disagree": 3}}, "HSE06 against r²SCAN": {"on_each_member's_sign": {"agree": 5, "disagree": 0}, "on_each_pair's_order": {"agree": 7, "disagree": 3}, "mean_difference": 0.224, "mean_absolute_difference_as_percent_of_the_mean_size": 15.4, "mean_absolute_difference_in_changes_between_members_as_percent_of_their_mean_size": 47.5}, "dielectric-dependent r²SCAN hybrid against r²SCAN": {"on_each_member's_sign": {"agree": 5, "disagree": 0}, "on_each_pair's_order": {"agree": 7, "disagree": 2, "too_close_to_tell": 1}, "mean_difference": 0.226, "mean_absolute_difference_as_percent_of_the_mean_size": 15.6, "mean_absolute_difference_in_changes_between_members_as_percent_of_their_mean_size": 26.7}}}]}